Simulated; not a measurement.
{"formula": "Li4GeO4", "space_group": "Cmcm", "property": "elastic stiffness", "method": {"name": "r²SCAN, from the stresses under strains of about 1% with the atoms relaxed, at 0 K", "program": "dft", "known_error": "In our tests of r²SCAN on semiconductors and insulators without moments, the bulk modulus was typically 6% from the measured one (167 crystals), and the shear modulus 4%, mostly too high (57)."}, "notes": ["The constants are the independent ones, in Voigt's notation, with x along a and y in the plane of a and b.", "The first three moduli are a polycrystal's, as Hill's means of Reuss's and Voigt's bounds, and they give the sound speeds and the Debye temperature. The hydrostatic bulk modulus is a single crystal's, in the limit of zero pressure. The minimum conductivity is Cahill's estimate of what vibrations alone would carry in the same solid fully disordered, at high temperature, and isn't the crystal's.", "An elastically stable crystal can still have unstable vibrations.", "The remaining notes are on the crystal's structure and ground state.", "The gap in r²SCAN is typically 20 to 30% too narrow, by our tests."], "caution": "The crystal's structure or ground state is in some doubt; see the notes after the results.", "values": {"bulk_modulus_GPa": 90.9, "shear_modulus_GPa": 53.8, "young_modulus_GPa": 135, "poisson_ratio": 0.25, "elastically_stable": true, "elastic_constants_GPa": {"C11": 173, "C12": 47.1, "C13": 55.3, "C22": 152, "C23": 57.3, "C33": 177, "C44": 58.6, "C55": 50.7, "C66": 47.2}, "density_g_per_cm3": 3.19, "hydrostatic_bulk_modulus_GPa": 90.6, "bulk_modulus_bounds_GPa": [90.6, 91.2], "shear_modulus_bounds_GPa": [53.6, 54.1], "universal_anisotropy_index": 0.05, "bulk_over_shear_modulus": 1.69, "young_moduli_along_x_y_z_GPa": [149, 128, 146], "linear_compressibilities_along_x_y_z_per_TPa": [3.61, 4.29, 3.13], "longitudinal_sound_speed_km_per_s": 7.14, "transverse_sound_speed_km_per_s": 4.11, "mean_sound_speed_km_per_s": 4.56, "debye_temperature_K": 641, "minimum_lattice_thermal_conductivity_W_per_m_K": 1.9}, "structure": {"cell": {"a": 7.754, "b": 7.307, "c": 6.038}, "sites": [["Li", "8e", 0.1612, 0, 0], ["Li", "8g", 0.1474, 0.2721, 0.25], ["Ge", "4c", 0, 0.6601, 0.25], ["O", "8f", 0, 0.2042, 0.5067], ["O", "8g", 0.1951, 0.5366, 0.25]], "relaxed_in": "r²SCAN", "starting_structure": "a measured one from the Crystallography Open Database"}, "ground_state": {"method": "r²SCAN", "program": "dft", "energy_above_hull_meV_per_atom": 0, "magnetic_order": "none"}, "notes_on_the_results": {"notes": ["The remaining notes are on the crystal's structure and ground state.", "Learned potentials relaxed some other structures of this formula and put them higher, and DFT didn't calculate them, so one may still be lower."]}, "run_times": {"this_property": ["r²SCAN relaxation in a fixed cell for the elastic constants, 7 runs (18 atoms, 108 k-points): from 6 s to 16 s (both of those: 5 steps) on 16 vCPUs (AMD EPYC), summing to 72 s."]}}